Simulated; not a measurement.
{"reaction": "[Zn(H₂O)₆]²⁺ + NO₂⁻ ⇌ [Zn(NO₂)(H₂O)₄]⁺ + 2 H₂O", "what": "Binding of NO₂⁻, to give Zn(II) with 1 × nitrite, at a net charge of +1", "ligand": {"name": "nitrite", "as_a_neutral_molecule": "HNO₂", "SMILES_without_its_movable_protons,_and_with_its_donors_numbered": "[O-:1][N:3]=[O:2]"}, "about": "An equilibrium in water at 25 °C and infinite dilution, of the sort that decides what wet etches, cleans and polishes dissolve and keep in solution. A complex here has one central atom, and is given in its lowest form found, with whatever number of bound waters that has. Ions and ligands are crossed to fill series, so many of these species would really precipitate, polymerise or react further, or form too slowly to be seen, and none of that is considered.", "series": ["Binding of NO₂⁻, to give M(II) with 1 × nitrite, at a net charge of +1", "Binding of L, with a charge of −1, to give Zn(II) with 1 × L, at a net charge of +1", "Binding of NO₂⁻, to give Zn(II) with n × nitrite, at a net charge of +2 − n"], "method": {"solvent": "There are two models of the water, both inside a continuum. The fuller one gives each solute 12 explicit outer waters, beyond any that are bound to its centre. The other has no outer waters. The continuum has no hydrogen bonds, and hydrates small or highly charged ions too weakly, so without outer waters a reaction that neutralises charge is often too favourable by many powers of ten.", "structures": "The learned potential OrbMol-v2, with a cheap continuum and corrections from DFT, searched the number of bound waters, the donors, the protons' places, the shape and the conformation. The lowest forms were then relaxed in B3LYP-D4 by PySCF, in C-PCM water with SMD's radii, with def2-SVP on H to F, def2-TZVP on heavier atoms (less the main groups' f functions), and diffuse functions on N, chalcogens and halogens. They were ranked by their free energy in ωB97M-V, the main method, less 8 kJ/mol for each bound water, which is our estimate of its gain from outer waters. The lowest was given outer waters, as were any close second and any likely form with one or two more bound waters, which may last only among outer ones. The lowest of those was then taken, by that method and the potential's vibrations, or by DFT's own where those were in doubt. It's used in every method. The model with no outer waters uses the form from which that cluster was begun, which needn't be its own lowest. Except under its clusters, a species is described below as it is with no outer waters.", "outer_waters": "The learned potential searched about 250 arrangements of the outer waters on that form, and B3LYP-D4 relaxed the whole of the likeliest cluster in which the solute keeps its protons and ligands. Its vibrations are from one-sided differences of DFT's forces, less the potential's estimate of their anharmonic error. A solute X has the chemical potential of X(H₂O)₁₂, less that of (H₂O)₁₂ at a twelfth of the liquid's concentration. One minimum so stands for the liquid's many arrangements. Bound waters may come off as it relaxes, which leaves more than 12 outer ones, and those further ones are subtracted at water's own chemical potential. The solute's conformation isn't searched again among the waters, so it may keep an inner hydrogen bond that they would really open. A free ligand, or an ion with only water's ligands, usually has the mean of two or three independent searches. Any CCSD(T) value with outer waters is ωB97M-V's, plus what CCSD(T) changes in the reaction without them, in which each proton is for this counted as H₃O⁺ less H₂O. There is none if a species has another form among the waters.", "free_energies": "All methods share the terms for nuclear motion: a rigid rotor with B3LYP-D4's unscaled harmonic vibrations, from differences of its forces, with Grimme's free-rotor entropy for modes under about 100 cm⁻¹. Small imaginary wavenumbers, which waters' nearly free turns often give, count as real. The terms include the spin's multiplicity and the symmetry number, which for a complex and its clusters is that of its donors on the nearest ideal polyhedron, halved if it's chiral and its ligand isn't. A linear complex has the whole molecule's, if that is larger. Other forms, conformers and orbital degeneracy aren't counted. Solutes are at 1 mol/L, and water is the pure liquid.", "energies": "Final energies are single points by PySCF, in the def2-TZVPD basis with density fitting, in SMD's continuum of water at 25 °C, with SMD18's radii for Br and I and at least 2 Å for each metal. Elements past Kr have def2's scalar-relativistic core potentials, and there is no other relativity, no spin–orbit coupling and no counterpoise correction. The second continuum is C-PCM, with 1.2 times the van der Waals radii (1.32 Å for H, and at least 2.4 Å for metals) and no surface tensions. The values in a vacuum are on the same structures. There most ions with two or more negative charges don't bind their last electrons, which only the basis holds in. CCSD(T) is a composite estimate of its basis limit in a vacuum, with ωB97M-V's solvation energy added: Hartree–Fock in quadruple zeta, MP2's correlation extrapolated from triple and quadruple zeta (both by PySCF), and Psi4's DLPNO-CCSD(T) less its local MP2 in triple zeta, with its normal cut-offs, but for a tight one on pairs and looser ones on triples. The bases are jun-cc-pV(n+d)Z for H, B to F and Al to Cl, cc-pwCVnZ for the d block, and aug-cc-pwCVnZ less its highest diffuse shell for the heavier p block, with core potentials from Cu on. The d block's outer cores and the heavier p block's d shells are correlated, and other cores are frozen. On 14 small reactions of ours, the local approximation was 0.014 eV (0.6% of their mean size) from canonical CCSD(T) on average, and at most 0.04 eV (3%), and bound every complex a little too weakly.", "water": "With outer waters, a water molecule's chemical potential is the step from (H₂O)₁₂ to (H₂O)₁₃, by the means of about 16 searches of each. Without them, it's that of one molecule in the continuum, at 55.34 mol/L.", "properties": "Charges, spins and Wiberg's bond orders are of ωB97M-V's orbitals in SMD, in intrinsic atomic orbitals that are built on the free atoms' Hartree–Fock orbitals. The frontier levels are that calculation's too, where the lowest empty one is often a diffuse state, and the dipole is about the centre of mass.", "tests": "Of 464 species that were searched again with twice the starts, 13 came out over 14 kJ/mol lower with outer waters, which is 2.5 powers of ten in a constant, and 13 as much higher. The largest fall was 25 kJ/mol. Of 925 searches of outer waters on ions that had several, 1 ended over 25 kJ/mol above their middle one, or the lower of two. Such a stray is left out, but wouldn't be noticed in a complex with a ligand, which nearly always has only one. In 189 reactions with no outer waters, ωB97M-V/def2-QZVPPD was 2.9 kJ/mol from the main method on average (4.2% of their free energies' mean size). In 189 reactions with no outer waters, ωB97M-V by Psi4 was 0.9 kJ/mol from the main method on average (1.3% of their free energies' mean size).", "runs": "The runs below include those on rival forms, whose warnings needn't apply to the forms that are used."}, "results": [{"model": "with 12 outer waters", "equation": "[Zn(H₂O)₆]²⁺ + NO₂⁻ ⇌ [Zn(NO₂)(H₂O)₄]⁺ + 2 H₂O", "known_error": "Against 553 binding constants that were measured, or follow from measured constants, ωB97M-V's values with 12 outer waters were 2.5 powers of ten off on average (50% of their mean size), with a mean error of +1.8. The other methods' average misses were: PBE0-D3(BJ) 3.3, r²SCAN-D4 2.9, CCSD(T) 2.5 (on 131). Between like-charged cases that differ only in the ion or the ligand, the 2741 changes were off by 67% of their measured mean size, and 92% of the 1754 of a power of ten or more had the right sign. Within one oxidation state, the 2708 changes were off by 67% of their measured mean size, and 92% of the 1736 of a power of ten or more had the right sign. The check of ωB97M-V, whose marks were 2 powers of ten, 50% and 85%, was missed. For the 172 with a ligand that we class, like this one, as binding by two donors, the mean error was +2.3, with a standard deviation of 1.8. For the 137 with this case's charges, the mean error was +1.3, with a standard deviation of 2.0. For the 45 with this ion, the mean error was +2.7, with a standard deviation of 2.1. For the 2 with this ligand, the mean error was +1.4.", "scatter": "Independent searches of one solute's outer waters scatter by about 6 kJ/mol, which here is a standard deviation of about 1.3 in the value.", "log₁₀ K of binding": {"ωB97M-V": 3.9, "PBE0-D3(BJ)": 4.7, "r²SCAN-D4": 4.1, "CCSD(T)": 5.0}, "agreement": "The 4 methods agree in sign, and span 1.1, or 28% of ωB97M-V's value. They share the structures and the model of the water, whose errors aren't in that spread."}, {"model": "with no outer waters", "equation": "[Zn(H₂O)₆]²⁺ + NO₂⁻ ⇌ [Zn(NO₂)(H₂O)₄]⁺ + 2 H₂O", "known_error": "Against 553 binding constants that were measured, or follow from measured constants, ωB97M-V's values with no outer waters were 9.3 powers of ten off on average (185% of their mean size), with a mean error of +9.3. The other methods' average misses were: PBE0-D3(BJ) 10.0, r²SCAN-D4 10.1, LC-ωPBE-D3(BJ) 10.4, CCSD(T) 9.1 (on 188). Between like-charged cases that differ only in the ion or the ligand, the 2741 changes were off by 121% of their measured mean size, and 93% of the 1754 of a power of ten or more had the right sign. Within one oxidation state, the 2708 changes were off by 120% of their measured mean size, and 93% of the 1736 of a power of ten or more had the right sign. The check of ωB97M-V, whose marks were 2 powers of ten, 50% and 85%, was missed. For the 172 with a ligand that we class, like this one, as binding by two donors, the mean error was +9.8, with a standard deviation of 4.6. For the 137 with this case's charges, the mean error was +7.7, with a standard deviation of 4.2. For the 45 with this ion, the mean error was +8.0, with a standard deviation of 5.3. For the 2 with this ligand, the mean error was +3.7.", "log₁₀ K of binding": {"ωB97M-V": 4.9, "PBE0-D3(BJ)": 4.7, "r²SCAN-D4": 5.1, "LC-ωPBE-D3(BJ)": 4.9, "CCSD(T)": 5.9}, "agreement": "The 5 methods agree in sign, and span 1.2, or 24% of ωB97M-V's value. They share the structures and the model of the water, whose errors aren't in that spread.", "in_another_continuum": {"ωB97M-V in C-PCM": 6.3}}], "free_energy's_parts_kJ_per_mol": {"ωB97M-V energy in a vacuum": -744.6, "ωB97M-V SMD solvation": 730.7, "B3LYP-D4 nuclear motion, with spin and symmetry": -13.8, "total with no outer waters": -27.7, "ωB97M-V change to the model with outer waters": 5.5, "total with 12 outer waters": -22.2}, "species": [{"species": "[Zn(H₂O)₆]²⁺", "spin": "singlet", "coordination_number": 6, "shape": "octahedral", "bonds_to_the_centre": [{"donor": "H₂O", "B3LYP-D4_lengths_Å": [2.12, 2.12, 2.121, 2.125, 2.128, 2.128], "ωB97M-V_bond_orders": [0.11, 0.11, 0.11, 0.11, 0.11, 0.11]}], "ωB97M-V_charges_e": {"Zn": 1.58, "H₂O, on average": 0.07}, "most_positive_proton": {"on": "O", "ωB97M-V_charge_e": 0.436, "B3LYP-D4_bond_length_Å": 0.971}, "ωB97M-V_levels_eV": {"highest filled": -12.048, "lowest empty": 0.319}, "ωB97M-V_dipole_D": 6.14, "ωB97M-V_SMD_solvation_energy_kJ_per_mol": -912.2, "CCSD_T1_diagnostic": 0.0096, "B3LYP-D4_zero_point_energy_kJ_per_mol": 382.4, "B3LYP-D4_symmetric_stretch_of_the_bonds_to_the_centre_cm⁻¹": 347, "symmetry_number": 24, "searched": {"relaxations by the learned potential": 264, "constitutions ranked by DFT": 9, "forms that DFT began to relax": 6}, "other_forms": [{"form": "[Zn(H₂O)₅]²⁺", "spin": "singlet", "shape": "trigonal bipyramidal", "donors": {"H₂O": 5}, "free_energy_above_it_with_no_outer_waters_kJ_per_mol": {"ωB97M-V": 15.4, "PBE0-D3(BJ)": 12.4, "r²SCAN-D4": 18.5, "LC-ωPBE-D3(BJ)": 10.0}}], "its_clusters_with_outer_waters": [{"hydrogen_bonds_given_to_the_outer_waters": 12, "hydrogen_bonds_taken_from_them": 5, "ωB97M-V_charge_on_them_e": 0.56, "B3LYP-D4_bonds_to_the_centre_Å": {"H₂O": [2.102, 2.126, 2.15, 2.161, 2.169, 2.171]}, "ωB97M-V_chemical_potential_less_that_with_no_outer_waters_kJ_per_mol": -14.2}, {"hydrogen_bonds_given_to_the_outer_waters": 12, "hydrogen_bonds_taken_from_them": 5, "ωB97M-V_charge_on_them_e": 0.54, "B3LYP-D4_bonds_to_the_centre_Å": {"H₂O": [2.125, 2.137, 2.139, 2.141, 2.162, 2.184]}, "ωB97M-V_chemical_potential_less_that_with_no_outer_waters_kJ_per_mol": -15.3}, {"hydrogen_bonds_given_to_the_outer_waters": 11, "hydrogen_bonds_taken_from_them": 4, "ωB97M-V_charge_on_them_e": 0.56, "B3LYP-D4_bonds_to_the_centre_Å": {"H₂O": [2.119, 2.123, 2.126, 2.138, 2.162, 2.198]}, "ωB97M-V_chemical_potential_less_that_with_no_outer_waters_kJ_per_mol": -17.9}]}, {"species": "NO₂⁻", "spin": "singlet", "ωB97M-V_most_negative_donor's_charge_e": -0.6, "ωB97M-V_levels_eV": {"highest filled": -8.761, "lowest empty": 1.874}, "ωB97M-V_dipole_D": 0.68, "ωB97M-V_SMD_solvation_energy_kJ_per_mol": -277.5, "CCSD_T1_diagnostic": 0.0235, "B3LYP-D4_zero_point_energy_kJ_per_mol": 20.8, "symmetry_number": 2, "searched": {"relaxations by the learned potential": 132, "constitutions ranked by DFT": 1, "forms that DFT began to relax": 2}, "its_clusters_with_outer_waters": [{"hydrogen_bonds_given_to_the_outer_waters": 0, "hydrogen_bonds_taken_from_them": 5, "ωB97M-V_charge_on_them_e": -0.32, "ωB97M-V_chemical_potential_less_that_with_no_outer_waters_kJ_per_mol": 7.4}, {"hydrogen_bonds_given_to_the_outer_waters": 0, "hydrogen_bonds_taken_from_them": 5, "ωB97M-V_charge_on_them_e": -0.29, "ωB97M-V_chemical_potential_less_that_with_no_outer_waters_kJ_per_mol": 0.9}, {"hydrogen_bonds_given_to_the_outer_waters": 0, "hydrogen_bonds_taken_from_them": 5, "ωB97M-V_charge_on_them_e": -0.32, "ωB97M-V_chemical_potential_less_that_with_no_outer_waters_kJ_per_mol": 3.1}]}, {"species": "[Zn(NO₂)(H₂O)₄]⁺", "spin": "singlet", "coordination_number": 6, "shape": "distorted octahedral", "opposite_each_other": ["H₂O and H₂O", "H₂O and O of NO₂", "H₂O and O of NO₂"], "bonds_to_the_centre": [{"donor": "O of NO₂", "B3LYP-D4_lengths_Å": [2.19, 2.232], "ωB97M-V_bond_orders": [0.14, 0.12]}, {"donor": "H₂O", "B3LYP-D4_lengths_Å": [2.085, 2.087, 2.128, 2.131], "ωB97M-V_bond_orders": [0.11, 0.11, 0.1, 0.1]}], "ωB97M-V_charges_e": {"Zn": 1.52, "NO₂": -0.8, "H₂O, on average": 0.07}, "most_positive_proton": {"on": "O", "ωB97M-V_charge_e": 0.441, "B3LYP-D4_bond_length_Å": 0.972}, "ωB97M-V_levels_eV": {"highest filled": -10.199, "lowest empty": 0.422}, "ωB97M-V_dipole_D": 16.43, "ωB97M-V_SMD_solvation_energy_kJ_per_mol": -397.3, "CCSD_T1_diagnostic": 0.0153, "B3LYP-D4_zero_point_energy_kJ_per_mol": 283.2, "symmetry_number": 2, "searched": {"relaxations by the learned potential": 176, "constitutions ranked by DFT": 24, "forms that DFT began to relax": 9}, "other_forms": [{"form": "[Zn(NO₂)(H₂O)₅]⁺", "spin": "singlet", "shape": "octahedral", "donors": {"N of NO₂": 1, "H₂O": 5}, "free_energy_above_it_with_no_outer_waters_kJ_per_mol": {"ωB97M-V": 17.2, "PBE0-D3(BJ)": 11.5, "r²SCAN-D4": 9.8, "LC-ωPBE-D3(BJ)": 16.2}}, {"form": "[Zn(NO₂)(H₂O)₃]⁺", "spin": "singlet", "shape": "trigonal bipyramidal", "donors": {"O of NO₂": 2, "H₂O": 3}, "free_energy_above_it_with_no_outer_waters_kJ_per_mol": {"ωB97M-V": 10.8, "PBE0-D3(BJ)": 7.2, "r²SCAN-D4": 14.1, "LC-ωPBE-D3(BJ)": 5.3}}], "B3LYP-D4_harmonic_wavenumbers_cm⁻¹": "49 54 83 85 89 94 100 115 124 131 135 142 145 219 282 307 322 348 350 404 408 422 440 571 578 592 612 897 1288 1388 1578 1579 1581 1589 3740 3742 3744 3745 3812 3819 3820 3820", "B3LYP-D4_atoms_Å": "Zn 0.000 0.000 0.000; O -0.319 -1.750 1.348; N 0.596 -1.426 2.137; O 1.186 -0.370 1.804; O -1.378 1.150 1.144; O 0.830 1.768 -0.736; O -1.518 -0.424 -1.364; O 1.398 -1.125 -1.150; H 1.432 -0.898 -2.094; H -1.427 0.012 -2.228; H 1.224 1.726 -1.623; H -0.967 1.713 1.821; H -1.949 1.743 0.627; H 0.245 2.544 -0.739; H 2.316 -1.060 -0.836; H -1.625 -1.370 -1.564", "forms_compared_with_outer_waters": {"about": "Each is from its own search, and as DFT left it. Their free energies are by ωB97M-V and the learned potential's vibrations, and are unsure by about 10 kJ/mol. ", "forms": [{"form": "[Zn(NO₂)(H₂O)₄]⁺", "spin": "singlet", "shape": "octahedral", "donors": {"O of NO₂": 2, "H₂O": 4}, "free_energy_kJ_per_mol": 0}, {"form": "[Zn(NO₂)(H₂O)₅]⁺", "spin": "singlet", "shape": "octahedral", "donors": {"N of NO₂": 1, "H₂O": 5}, "free_energy_kJ_per_mol": 19}]}, "its_clusters_with_outer_waters": [{"hydrogen_bonds_given_to_the_outer_waters": 8, "hydrogen_bonds_taken_from_them": 3, "ωB97M-V_charge_on_them_e": 0.48, "B3LYP-D4_bonds_to_the_centre_Å": {"O of NO₂": [2.189, 2.356], "H₂O": [2.053, 2.081, 2.121, 2.125]}, "ωB97M-V_chemical_potential_less_that_with_no_outer_waters_kJ_per_mol": -24.6}], "the_first_cluster's_B3LYP-D4_atoms_Å": "Zn 0.000 0.000 0.000; O -0.222 -2.127 0.988; N 0.720 -1.919 1.771; O 1.227 -0.771 1.641; O -1.267 0.760 1.521; O 0.641 1.907 -0.408; O -1.586 -0.314 -1.310; O 1.405 -0.888 -1.323; H 1.392 -0.450 -2.206; H -1.441 0.101 -2.202; H 1.458 1.966 -0.966; H -0.795 1.484 2.011; H -2.061 1.171 1.112; H -0.068 2.432 -0.869; H 2.328 -0.738 -1.002; H -1.723 -1.288 -1.442; O -1.828 -3.003 -1.315; H -1.241 -3.130 -0.549; H -1.387 -3.466 -2.044; O 2.993 2.099 -1.783; H 3.463 1.342 -1.360; H 3.279 2.907 -1.289; O -1.411 3.133 -1.680; H -1.373 2.536 -2.460; H -2.155 2.774 -1.152; O 3.938 -0.171 -0.539; H 3.973 0.002 0.437; H 4.734 -0.676 -0.759; O 3.653 0.404 2.088; H 4.273 0.089 2.789; H 2.834 -0.131 2.168; O 2.764 2.963 2.188; H 3.187 3.405 2.941; H 3.136 2.041 2.187; O -3.253 1.592 -0.195; H -4.219 1.532 -0.146; H -2.946 0.790 -0.673; O 3.621 4.197 -0.143; H 3.298 3.801 0.704; H 3.047 4.964 -0.295; O 0.067 2.727 2.806; H 0.029 2.656 3.772; H 1.029 2.800 2.591; O 1.552 0.677 -3.616; H 2.059 0.425 -4.403; H 2.102 1.335 -3.131; O -1.114 1.089 -3.555; H -1.557 0.931 -4.402; H -0.144 0.971 -3.716; O 5.454 -0.396 4.000; H 5.726 -1.322 3.897; H 5.098 -0.348 4.902"}], "run_times": ["a search by a learned potential (OrbMol-v2, with a cheap continuum), with single points by B3LYP-D4 in C-PCM water in PySCF, 3 runs (3 to 22 atoms): 18 to 226 s each on 8 vCPUs (AMD EPYC).", "relaxation of the likeliest forms by B3LYP-D4 in C-PCM water, in PySCF, 2 runs (19 atoms): 412 to 555 s each on 8 vCPUs (AMD EPYC).", "a search by a learned potential (OrbMol-v2, with a cheap continuum), with single points and forces by B3LYP-D4 in C-PCM water in PySCF, 2 runs (19 atoms): 164 to 494 s each on 8 vCPUs (AMD EPYC).", "relaxation of the likeliest forms by B3LYP-D4 in C-PCM water, in PySCF, 2 runs (3 atoms): 17 to 52 s each on 4 vCPUs (AMD EPYC, Intel Xeon).", "vibrations by B3LYP-D4 in C-PCM water, in PySCF, 2 runs (3 atoms): 5 to 14 s each on 4 vCPUs (AMD EPYC, Intel Xeon).", "def2-TZVPD single points in PySCF, in four functionals in SMD water, and in ωB97M-V also in C-PCM and a vacuum, 9 runs (3 to 19 atoms): 11 to 436 s each on 4 vCPUs (AMD EPYC).", "vibrations by B3LYP-D4 in C-PCM water, in PySCF, 5 runs (13 to 19 atoms): 155 to 418 s each on 16 vCPUs (AMD EPYC, Intel Xeon).", "a search of outer waters by a learned potential (OrbMol-v2, with a cheap continuum), 8 runs (39 to 55 atoms): 355 to 1,101 s each on 32 vCPUs (AMD EPYC, Intel Xeon).", "relaxation with outer waters by B3LYP-D4 in C-PCM water, in PySCF, 8 runs (39 to 55 atoms): 247 to 1,571 s each on 16 vCPUs (AMD EPYC).", "vibrations with outer waters by B3LYP-D4 in C-PCM water, in PySCF, 11 runs (39 to 55 atoms): 815 to 2,474 s each on 32 vCPUs (AMD EPYC, Intel Xeon).", "def2-TZVPD single points in PySCF, in three functionals in SMD water, 4 runs (52 to 55 atoms): 1,024 to 1,275 s each on 16 vCPUs (AMD EPYC, Intel Xeon).", "def2-TZVPD single points in PySCF, in three functionals in SMD water, 3 runs (39 atoms): 822 to 1,044 s each on 8 vCPUs (AMD EPYC, Intel Xeon).", "def2-TZVPD single points in PySCF, in three functionals in SMD water (55 atoms): 861 s on 32 vCPUs (AMD EPYC)."]}